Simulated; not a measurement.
{"formula": "Rb3(O2)2F", "space_group": "Immm", "property": "magnetic ground state among collinear orders", "method": {"name": "r²SCAN", "program": "dft", "known_error": "On insulators without a U in our tests, it told rightly whether a magnet has a net moment or is an antiferromagnet in 124 of 135, missed measured ordered moments by 0.4 μB on average, and gave an order to 9 of 22 that really have none. Its competing phases and elements may have used any of our builds. Put on one zero, their energies agreed within 0.13 meV per atom in nine of ten, but about one magnetic run in fifty ended in another state."}, "notes": ["The moments are spins alone, and a site's is that within a sphere whose radius is about 0.4 of its atom's shortest bond.", "A label such as O1 counts that element's sites, in the structure's order.", "Where the moments lie on non-metals, the gap in r²SCAN can be far narrower than a hybrid functional's."], "caution": "Some of these results are doubtful; see the notes after them.", "values": {"magnetic_order": "ferromagnetic", "kind_of_order_is_decided_in_this_method": false, "net_moment_μB_per_formula_unit": 2.0, "magnetisation_T": 0.14, "site_moments_μB": {"O1": 0.29, "O2": 0.34}, "list_of_orders": [{"order": "spins opposed in none of the O2–O2 pairs at 3.47 Å, none of the O1–O1 pairs at 4.19 Å and all at 5.45 Å", "energy_meV_per_magnetic_atom": 0.0}, {"order": "parallel spins", "energy_meV_per_magnetic_atom": 0}, {"order": "spins opposed in half of the O2–O2 pairs at 3.47 Å, all of the O1–O1 pairs at 4.19 Å and all at 5.45 Å", "energy_meV_per_magnetic_atom": 2.5}]}, "structure": {"cell": {"a": 3.931, "b": 4.195, "c": 20.115}, "sites": [["Rb", "2a", 0, 0, 0], ["Rb", "4i", 0, 0, 0.3419], ["O", "4i", 0, 0, 0.1355], ["O", "4i", 0, 0, 0.2017], ["F", "2c", 0.5, 0.5, 0]], "relaxed_in": "r²SCAN", "starting_structure": "a calculated one from the Alexandria database"}, "ground_state": {"method": "r²SCAN", "program": "dft", "energy_above_hull_meV_per_atom": 27}, "notes_on_the_results": {"notes": ["By their coarse meshes of k-points, the list's energies can be several meV off.", "The crystal's relaxation began in space group C2/m with 8 atoms in the primitive cell, and ended within 0.03 Å of the higher symmetry of space group Immm.", "The magnetic order is undecided, since the lowest states are too close to rank with confidence. One of them has opposed spins and no net moment, and the values are for another.", "This is the lowest state found from 12 collinear starts. The list's distances and energies, per O, are from rougher runs with fewer k-points, on the structure relaxed from parallel spins. With the two compared states relaxed and with the full k-points, the best other state lies within 0.1 meV per O of it. In the rougher runs, an opposed order at +2.5 meV per O has a gap in r²SCAN that is 0.29 eV wider than parallel spins'. The list leaves out further states, from +2.5 up."]}}